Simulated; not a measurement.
{"formula": "In3GaN4", "space_group": "Cm", "property": "point defect", "of": {"defect": "N vacancy", "site": ["N", "2a", 0.4337, 0, 0.0975]}, "method": {"name": "DD-RSH-CAM supercell at one k-point, with the atoms relaxed from where r²SCAN left them after a search in PBEsol, and corrected for its size, with r²SCAN's changes of energy in a larger supercell of 144 atoms", "program": "VASP 6.6.1, with our DFT code for the band gap and the permittivities, and pydefect 0.10.1 for the correction", "known_error": "Seven anion vacancies' levels were 0.2 eV from measured ones on average; those tests had no larger supercell and no relaxation in the hybrid."}, "notes": ["Those differ slightly, which adds to the error of any difference between the runs, and can by itself fail a check.", "An element's sites are numbered in the order in which the structure lists them.", "A shallow level's depth isn't the hybrid's own, since the model takes its mass and permittivity from the study in r²SCAN."], "caution": "Some of these results are doubtful; see the notes after them.", "values": {"host_band_gap_eV": 0.98, "stable_charges": [1, 0], "further_charges_may_be_stable": true, "transition_levels": [{"charges": "+1/0", "above_valence_band_eV": 0.98, "below_conduction_band_eV": 0.0, "kind": "shallow donor"}]}, "structure": {"cell": {"a": 12.681, "b": 3.449, "c": 5.992, "beta": 117.93}, "sites": [["In", "2a", 0, 0, 0], ["In", "2a", 0.2441, 0, 0.9068], ["In", "2a", 0.4888, 0, 0.4893], ["Ga", "2a", 0.7457, 0, 0.4176], ["N", "2a", 0.1947, 0, 0.2137], ["N", "2a", 0.4337, 0, 0.0975], ["N", "2a", 0.6827, 0, 0.6624], ["N", "2a", 0.9213, 0, 0.5933]], "relaxed_in": "r²SCAN", "starting_structure": "an ordered model of a disordered alloy, made by putting other elements into a structure from the Materials Project or the Crystallography Open Database and relaxing it with the learned potential PET-OMat"}, "ground_state": {"method": "r²SCAN", "program": "our DFT code", "energy_above_hull_meV_per_atom": 47, "magnetic_order": "none"}, "notes_on_the_results": {"notes": ["Charges from +3 to +1 were calculated, in a supercell of 72 atoms whose images lie 10.3 Å apart. There, at one mean-value k-point, away from Γ, VASP relaxed 19 defect structures with PBEsol, and then, with r²SCAN, the best at each charge that the defect held. A relaxation stops, often at its first step in the second functional, once it is predicted to gain under 4 meV more in the first or 8 meV in the second, and that gain is counted. One that runs out of steps may have up to 50 meV left. The size correction (after Kumagai and Oba) uses a static permittivity of 11.9 to 13.2 by axis, from our DFT code's perturbation theory with r²SCAN. That functional gives this crystal a direct gap of only 0.33 eV, so the permittivity is a rough one, from a coarse k-mesh that avoids the points of high symmetry. Each of three sites of N had its own search through the charges. The numbers here are for the site N2, on which the defect costs least in r²SCAN, to within 0.1 eV, in mid-gap. Of the four sites that N has, only three were calculated.", "VASP then relaxed the perfect cell and one of the defect's structures in DD-RSH-CAM, on the same lattice. The perfect cell's atoms moved by up to 0.01 Å, which gained 0.01 eV, and the defect's structures were given the same moves beforehand. The valence-band top is the perfect cell's highest level, moved by r²SCAN's step from its k-point to the true top. The gap of 0.98 eV is DD-RSH-CAM's by our DFT code on r²SCAN's structure, plus the 0.01 eV by which relaxing widened it at the cell's k-point. DD-RSH-CAM's share of exact exchange falls from 100% at short range to 12% at long range, which is the inverse of the crystal's electronic permittivity, and is half way between at 0.4 Å.", "With r²SCAN, VASP also relaxed the states that are stable or nearly so in a larger supercell, of 144 atoms whose images lie 13.2 Å apart, and corrected them likewise. That changed their energies by −0.01 eV at +1. DD-RSH-CAM wasn't run in that cell, and its energies at those charges are given the same changes.", "As the Fermi level rises through the gap, the defect's charge goes from +1 to 0. (+1/0) is shallow: no supercell had that charge, and a hydrogen-like model with a calculated band mass of 0.082 free-electron masses binds it by under 0.01 eV. No negative state was found to be stable in the gap.", "Counting from the valence-band top, the study from r²SCAN's energies, in HSE06's gap of 1.0 eV, has (+1/0) shallow, under 0.01 eV from the conduction-band bottom by a hydrogen-like model.", "At a charge of +1, its 4 nearest In (at first 2.12 Å away) move about 0.05 Å inwards.", "The defect's own relaxation in DD-RSH-CAM gained 0.01 eV at +1.", "No run was made at a charge of 0, so a deeper state there isn't ruled out. No run was made at a negative charge, since the search stops where PBEsol shows no level of the defect's own for more electrons, so such a state isn't ruled out.", "The levels on the other sites are only for information, and are from r²SCAN's energies in the first supercell, counted from HSE06's valence-band top. On N4 it costs 0.20 eV more in mid-gap, and has (+1/0) shallow, under 0.01 eV from the conduction-band bottom by a hydrogen-like model. On N1 it costs 0.42 eV more in mid-gap, and has (+3/+2) at 0.22 eV; (+2/+1) at 0.23 eV; (+1/0) shallow, under 0.01 eV from the conduction-band bottom by a hydrogen-like model, though not all of that is settled.", "The remaining notes are on the crystal's structure and ground state.", "Another structure of this formula, one from the Materials Project in space group P6_3mc, lies 26 meV per atom below the crystal.", "In r²SCAN, a gap as narrow as this crystal's is often half the real one, or less."]}, "run_times": {"this_property": ["Our DFT code, r²SCAN DFPT permittivity and Born charges with their ground state (8 atoms, 384 k-points, further k-points of its own for the field's response): 45 s on 16 vCPUs (AMD EPYC).", "Our DFT code, RPA@r²SCAN dielectric matrix at one q-point with its ground state (8 atoms, 6 k-points, 1,039 empty bands, 150 eV screening cutoff): 21 s on 16 vCPUs (AMD EPYC).", "Our DFT code, DD-RSH-CAM single point (8 atoms, 135 k-points): 55 s on 16 vCPUs (AMD EPYC).", "Our DFT code, DD-RSH-CAM's screened stand-in single point with band energies (8 atoms, 135 k-points, bands at 1 k-point): 74 s on 16 vCPUs (AMD EPYC).", "Our DFT code, r²SCAN single point (8 atoms, 80 k-points): 6 s on 4 vCPUs (Intel Xeon 6975P-C).", "Our DFT code, HSE06 single point with band energies (8 atoms, 135 k-points, bands at 1 k-point): 65 s on 16 vCPUs (AMD EPYC).", "Our DFT code, r²SCAN single point with band energies (8 atoms, 225 k-points, bands at 4 k-points): 16 s on 4 vCPUs (Intel Xeon).", "Our DFT code, r²SCAN DFPT permittivity and Born charges with their ground state (8 atoms, 80 k-points): 64 s on 16 vCPUs (AMD EPYC).", "Our DFT code, r²SCAN DFPT Γ-point phonons with their ground state (8 atoms, 80 k-points): 5.4 min on 16 vCPUs (AMD EPYC).", "pydefect, finite-size charge corrections, 27 runs: 2 to 3 s each on 4 vCPUs (AMD EPYC), summing to 57 s.", "Its runs, timed or not, include those on the perfect crystal, and the semilocal search for the defect's structures."]}}